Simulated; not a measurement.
{"series": "MoN(CO)2* → MoN(CO)* + CO*, on the clean faces of conductors", "what_changes": "the face", "about": "These values are gathered from the members' own records, and the series may have further members that aren't given here. A pair of members is compared in the methods that have both. The methods disagree on it if two put it in opposite orders, each by more than any stated margin, and it's otherwise too close to tell if one is within that margin. Signs are counted likewise. A percentage is null where the mean size is within the margin. Agreement between methods doesn't show that they're right.", "quantities": [{"quantity": "the reaction's energy, in eV", "methods_and_checks": ["Plane-wave PAW DFT. rev-vdW-DF2 made the structures and vibrations, from starts that learned potentials proposed, and r²SCAN+rVV10, optB88-vdW and RPBE are single points on those structures. optB88-vdW is close kin to rev-vdW-DF2, so their agreement shows little, and RPBE has no dispersion, so it binds large fragments too weakly. A star marks what is adsorbed. Each fragment is alone in its cell on a clean face, where a film that grows is crowded and rough. Energies are electronic, with no zero-point energy unless they say so. Against 9 binding energies of H, O and small molecules on Ru, Rh and Ir, derived from measurements, the mean absolute error was 0.33 eV (29% of the mean size) in rev-vdW-DF2, 0.49 (43%) in r²SCAN+rVV10, 0.33 (29%) in optB88-vdW and 0.29 (25%) in RPBE. In rev-vdW-DF2, all of them were too strong. RPBE's error is mostly that of NH₃ and two alkanes, which it binds too weakly or not at all. In rev-vdW-DF2, 7 differences between them of over 0.2 eV (0.61 on average) were 25% off, and 100% had the right sign. So rev-vdW-DF2 missed our pass mark (0.2 eV and 25%, with differences under 50% off and 85% right in sign). Trends between faces are barely tested. No measured case had a halogen, a precursor or a large ligand, or was on Mo or a compound. In all 26 whole reactions that were checked against tabulated enthalpies (of metal halides, carbonyls and RuO₄), all four methods put the way from the gaseous precursor to the film too far uphill, by a mean 1.6 to 1.9 eV a molecule (47% to 57% of the mean size). Their spread doesn't show this error, and how it's shared among the steps is unknown."], "members": [{"member": "Mo(110)", "rev-vdW-DF2": 0.28, "r²SCAN+rVV10": 0.24, "optB88-vdW": 0.19, "RPBE": 0.05}, {"member": "β-Mo₂N(001)", "rev-vdW-DF2": 0.17, "r²SCAN+rVV10": 0.39, "optB88-vdW": 0.23, "RPBE": 0.0}], "agreement": {"margin": 0.05, "all methods but RPBE": {"on_each_member's_sign": {"agree": 2, "disagree": 0}, "on_each_pair's_order": {"agree": 0, "disagree": 1}}, "all methods": {"on_each_member's_sign": {"agree": 0, "disagree": 0, "too_close_to_tell": 2}, "on_each_pair's_order": {"agree": 0, "disagree": 1}}, "r²SCAN+rVV10 against rev-vdW-DF2": {"on_each_member's_sign": {"agree": 2, "disagree": 0}, "on_each_pair's_order": {"agree": 0, "disagree": 1}, "mean_difference": 0.09, "mean_absolute_difference_as_percent_of_the_mean_size": 57.8, "mean_absolute_difference_in_changes_between_members_as_percent_of_their_mean_size": 236.4}, "optB88-vdW against rev-vdW-DF2": {"on_each_member's_sign": {"agree": 2, "disagree": 0}, "on_each_pair's_order": {"agree": 0, "disagree": 0, "too_close_to_tell": 1}, "mean_difference": -0.015, "mean_absolute_difference_as_percent_of_the_mean_size": 33.3, "mean_absolute_difference_in_changes_between_members_as_percent_of_their_mean_size": 136.4}, "RPBE against rev-vdW-DF2": {"on_each_member's_sign": {"agree": 0, "disagree": 0, "too_close_to_tell": 2}, "on_each_pair's_order": {"agree": 0, "disagree": 0, "too_close_to_tell": 1}, "mean_difference": -0.2, "mean_absolute_difference_as_percent_of_the_mean_size": 88.9, "mean_absolute_difference_in_changes_between_members_as_percent_of_their_mean_size": 54.5}}}, {"quantity": "the barrier, as the rise from the reactants to the highest of them, the top and the products, in eV", "methods_and_checks": ["Plane-wave PAW DFT. rev-vdW-DF2 made the structures and vibrations, from starts that learned potentials proposed, and r²SCAN+rVV10, optB88-vdW and RPBE are single points on those structures. optB88-vdW is close kin to rev-vdW-DF2, so their agreement shows little, and RPBE has no dispersion, so it binds large fragments too weakly. A star marks what is adsorbed. Each fragment is alone in its cell on a clean face, where a film that grows is crowded and rough. Energies are electronic, with no zero-point energy unless they say so. Against 15 barriers of small molecules on Ru, Rh, Ir and NiAl, derived from measurements (three are those of functionals that match molecular beams, one of them RPBE), the mean absolute error was 0.41 eV (46% of the mean size) in rev-vdW-DF2, 0.50 (55%) in r²SCAN+rVV10, 0.35 (39%) in optB88-vdW and 0.16 (18%) in RPBE. On average rev-vdW-DF2 put the 7 from the gas 0.56 eV (77%) too low, the 5 splittings on the surface 0.29 eV (31%) too low and the 3 recombinations 0.28 eV (22%) too high. In rev-vdW-DF2, 29 differences between them of over 0.2 eV (0.87 on average) were 58% off, and 86% had the right sign. So rev-vdW-DF2 missed our pass mark (0.2 eV and 25%, with differences under 50% off and 85% right in sign). RPBE met it. Trends between faces are barely tested. No measured case had a halogen, a precursor or a large ligand, or was on Mo or a silicide. In all 26 whole reactions that were checked against tabulated enthalpies (of metal halides, carbonyls and RuO₄), all four methods put the way from the gaseous precursor to the film too far uphill, by a mean 1.6 to 1.9 eV a molecule (47% to 57% of the mean size). Their spread doesn't show this error, and how it's shared among the steps is unknown."], "members": [{"member": "Mo(110)", "rev-vdW-DF2": 0.34, "r²SCAN+rVV10": 0.34, "optB88-vdW": 0.31, "RPBE": 0.3}, {"member": "β-Mo₂N(001)", "note": "The saddle's mode hardly changes the reacting Mo–C distance, so it's mainly another motion, such as a turn, a slide or an approach to the slab. ", "rev-vdW-DF2": 0.63, "r²SCAN+rVV10": 0.74, "optB88-vdW": 0.67, "RPBE": 0.96}], "agreement": {"margin": 0.05, "all methods but RPBE": {"on_each_member's_sign": {"agree": 2, "disagree": 0}, "on_each_pair's_order": {"agree": 1, "disagree": 0}}, "all methods": {"on_each_member's_sign": {"agree": 2, "disagree": 0}, "on_each_pair's_order": {"agree": 1, "disagree": 0}}, "r²SCAN+rVV10 against rev-vdW-DF2": {"on_each_member's_sign": {"agree": 2, "disagree": 0}, "on_each_pair's_order": {"agree": 1, "disagree": 0}, "mean_difference": 0.055, "mean_absolute_difference_as_percent_of_the_mean_size": 11.3, "mean_absolute_difference_in_changes_between_members_as_percent_of_their_mean_size": 37.9}, "optB88-vdW against rev-vdW-DF2": {"on_each_member's_sign": {"agree": 2, "disagree": 0}, "on_each_pair's_order": {"agree": 1, "disagree": 0}, "mean_difference": 0.005, "mean_absolute_difference_as_percent_of_the_mean_size": 7.2, "mean_absolute_difference_in_changes_between_members_as_percent_of_their_mean_size": 24.1}, "RPBE against rev-vdW-DF2": {"on_each_member's_sign": {"agree": 2, "disagree": 0}, "on_each_pair's_order": {"agree": 1, "disagree": 0}, "mean_difference": 0.145, "mean_absolute_difference_as_percent_of_the_mean_size": 38.1, "mean_absolute_difference_in_changes_between_members_as_percent_of_their_mean_size": 127.6}}}]}